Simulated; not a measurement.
{"material": "amorphous InGaZnO₄", "defect": "Nb in place of Ga", "method": "These results are calculated by density functional theory, in the hybrid HSE06 unless a key names another functional. The film is modelled by 6 periodic cells, with no surface, which were chosen from 8 for a low energy and a wide gap. First the learned potential PET-MAD-S 1.6 quenched them from the melt at about 60 K/ps, with springs to keep hot anions from pairing. r²SCAN then aged each by keeping whichever of over 100 local disturbances lowered it, and r²SCAN+rVV10 relaxed it to zero stress. Plain r²SCAN then relaxed its atoms once more. Each site is a random Ga atom of a cell. The film only relaxes about the defect, and isn't melted or annealed with it, so an impurity that was there during growth may be bonded otherwise. Our plane-wave PAW DFT code relaxed each charge at fixed volume and spin, first in r²SCAN (500 eV) from distorted starts and from the neighbouring charges' structures, and then in HSE06 (450 eV) from the best of those, at the k-point (¼, ¼, ¼), with Γ too for the band edges. Spin–orbit coupling and zero-point motion are left out. Charged cells have Kumagai and Oba's correction, and vertical levels that of Gake et al., both in our own code, with the film's dielectric constants from perturbation theory in r²SCAN, at Γ in one to three of its cells. A carrier that is trapped away from the defect gets a point charge of its own, even in a neutral cell. Where such a neutral has one pair and no spin, the defect's point charge is shifted by the dipole of the ions' moves. With a distant carrier the correction is rough, and can be off by more than the error stated below.", "known_error": "In our tests, mostly on vacancies, H and main-group guests in oxides and nitrides, a site's thermodynamic level in HSE06 moved by 0.05 eV in VASP at the same structures (root mean square), by 0.2 in a cell four times as large, and by 0.2 with 60% more starts, which moved a mean of six sites by 0.1. Most hardly moved, and a few by 1 eV or more. Those starts moved HSE06's vertical levels by 0.4 eV, and formation energies in both HSE06 and r²SCAN by 0.2, apart from two sites in Si₃N₄. Where we compared them, HSE06's gaps of such cells lay from about 1.5 eV under measured ones (SiO₂ and AlN) to about 1 over (Nb₂O₅), so whether a level near an edge is in a real film's gap isn't settled.", "check_against_measurements": "In HSE06, eleven vertical levels in amorphous oxides were 0.9 eV from measured absorption, photoemission and detrapping energies (root mean square), which misses our bar of 0.6, though an absorption also has the attraction that these leave out. The error in a change was 1.2 eV, against 2.1 for predicting none. HSE06's thermodynamic levels in two silicate glasses failed against redox potentials in melts: under 80% of pairs were in order, and changes were worse than predicting none. A melt compensates each charge and these cells don't, and the errors follow the defect's charge, by about 1 eV for each unit.", "definitions": "A level is the Fermi level at which two relaxed charges are equal in energy, whatever barrier lies between them. A vertical level keeps the atoms of its first charge, and has no attraction between electron and hole. Each method's edges are its own highest filled and lowest empty levels of the same cell with nothing added. They can be tail states, and they and the film's own traps can lie on the miscoordinated atoms that a fast quench leaves. U is the level at which a charge gains an electron less that at which it loses one. It is given only at sites where every carrier is on or beside the defect, and the spin on the Nb changes in both steps with no bond between anions made or broken, so its mean needn't be the difference of the mean levels. A carrier counts as spread if under about half of it lies in a sphere of 15 atoms' volume. So small a cell can't hold a shallow, hydrogen-like state. A state with no unpaired electron is spin-restricted. Each method has its own state of each charge, which is the lowest that it found before any correction, except that one with a spread carrier has to be 0.7 eV lower to count, and one with a carrier trapped elsewhere 0.5 eV. Charges that weren't tried can be lower, as the film itself can trap further carriers. A bond is any contact within 0.45 Å of the covalent radii's sum that no third atom bridges at over 80°. But two cations, or two anions, that have two N or O neighbours in common count as bonded only if they share a filled orbital near the gap. Formation energies have the Fermi level at the method's own valence edge, and exchange atoms with bcc Nb and α-Ga. They leave out what the glass itself gained, where undoing the defect shows a gain. If the Nb held all the change, its formal valence would be the charge plus 3.", "charges_tried": ["+2", "+1", "0", "−1"], "sites": 6, "levels": [{"charges": "+2/+1", "above_valence_edge_in_hse06_ev": {"mean": 2.84, "sites": 1}, "below_conduction_edge_in_hse06_ev": {"mean": -0.14, "sites": 1}, "above_valence_edge_by_site_in_hse06_ev": [null, null, 2.84, null, null, null], "notes_on_hse06": ["At 5 of the 6 sites there is no value, as a carrier is spread over the cell at charge +1.", "At 1 of the 6 sites it lies above the conduction edge, so charge +1 is at best metastable."]}, {"charges": "+1/0", "above_valence_edge_in_hse06_ev": null, "below_conduction_edge_in_hse06_ev": null, "above_valence_edge_by_site_in_hse06_ev": [null, null, null, null, null, null], "notes_on_hse06": ["At 3 of the 6 sites there is no value, as a carrier is spread over the cell at charge +1 and 0.", "At 2 of the 6 sites there is no value, as a carrier is spread over the cell at charge +1.", "At 1 of the 6 sites there is no value, as a carrier is spread over the cell at charge 0."]}, {"charges": "0/−1", "above_valence_edge_in_hse06_ev": null, "below_conduction_edge_in_hse06_ev": null, "above_valence_edge_by_site_in_hse06_ev": [null, null, null, null, null, null], "notes_on_hse06": ["At 4 of the 6 sites there is no value, as a carrier is spread over the cell at charge 0 and −1.", "At 2 of the 6 sites there is no value, as a carrier is spread over the cell at charge −1."]}, {"charges": "+2/0", "above_valence_edge_in_hse06_ev": {"mean": 3.08, "standard_deviation": 0.07, "sites": 2}, "below_conduction_edge_in_hse06_ev": {"mean": -0.31, "standard_deviation": 0.06, "sites": 2}, "above_valence_edge_by_site_in_hse06_ev": [null, null, null, 3.13, null, 3.04], "above_valence_edge_in_r2scan_ev": {"mean": 2.12, "standard_deviation": 0.15, "sites": 2}, "notes_on_hse06": ["At 4 of the 6 sites there is no value, as a carrier is spread over the cell at charge 0.", "At 2 of the 6 sites it lies above the conduction edge, so charge 0 is at best metastable.", "At 2 of the 6 sites a carrier lies mainly on the film's atoms beyond the defect's first neighbours at charge 0, in a trap that the film has anyway or that the defect made."]}], "vertical_levels": [{"from_charge": "+1", "to_charge": "+2", "above_valence_edge_in_hse06_ev": {"mean": 1.87, "sites": 1}, "below_conduction_edge_in_hse06_ev": {"mean": 0.83, "sites": 1}, "above_valence_edge_by_site_in_hse06_ev": [null, null, 1.87, null, null, null], "notes_on_hse06": ["At 5 of the 6 sites there is no value, as a carrier lay away from the defect, the orbital nearest the gap wasn't the defect's, the changed state wasn't found on it, or a calculation failed. Any mean leaves such sites out."]}], "states_in_hse06": [{"charge": "+2", "sites_where_it_is_the_lowest_of_the_charges_tried_somewhere_in_the_gap": 6, "sites_by_unpaired_electrons": {"0": 6}, "bonds_of_the_added_Nb": {"O": {"mean_number": 5.5, "mean_length_angstrom": 1.99}}, "formation_energy_in_r2scan_ev": {"mean": -5.19, "standard_deviation": 0.58, "sites": 6}}, {"charge": "+1", "sites_by_where_its_carriers_lie": {"some spread over the cell": 5, "on or beside the defect": 1}, "sites_where_it_is_the_lowest_of_the_charges_tried_somewhere_in_the_gap": 0, "sites_by_unpaired_electrons": {"1": 1}, "sites_by_element_with_most_spin": {"Nb": 1}, "spin_on_the_added_Nb_where_the_state_has_unpaired_electrons": {"mean": 0.72, "sites": 1}, "bonds_of_the_added_Nb": {"O": {"mean_number": 5.0, "mean_length_angstrom": 2.0}}}, {"charge": "0", "sites_by_where_its_carriers_lie": {"some spread over the cell": 4, "some trapped elsewhere in the film": 2}, "sites_where_it_is_the_lowest_of_the_charges_tried_somewhere_in_the_gap": 0, "sites_by_unpaired_electrons": {"0": 2}, "bonds_of_the_added_Nb": {"O": {"mean_number": 6.5, "mean_length_angstrom": 2.09}}, "formation_energy_in_r2scan_ev": {"mean": -1.63, "standard_deviation": 0.12, "sites": 2}}, {"charge": "−1", "sites_by_where_its_carriers_lie": {"some spread over the cell": 6}, "sites_where_it_is_the_lowest_of_the_charges_tried_somewhere_in_the_gap": 0}], "film": {"cells": 6, "atoms_in_a_cell": {"Ga": 15, "In": 15, "O": 60, "Zn": 15}, "atoms_of_all_its_cells_by_number_of_bonds_in_r2scan": {"Ga": {"4": 48, "5": 37, "6": 5}, "In": {"5": 43, "6": 47}, "O": {"2": 1, "3": 147, "4": 210, "5": 2}, "Zn": {"3": 1, "4": 60, "5": 28, "6": 1}}, "density_in_r2scan_rvv10_g_per_cm3": 6.09, "static_dielectric_constant_in_r2scan": 12.78, "electronic_dielectric_constant_in_r2scan": 4.14, "gap_in_hse06_ev": 2.69, "gap_in_r2scan_ev": 1.5, "cells_found_to_trap_one_hole_stably_with_nothing_added_in_hse06": "6 of 6", "level_of_that_hole_above_valence_edge_in_hse06_ev": {"mean": 0.62, "standard_deviation": 0.11, "sites": 6}, "cells_found_to_trap_one_electron_stably_with_nothing_added_in_hse06": "0 of 6"}, "run_times": ["a batch of r²SCAN relaxations in our DFT code, 92 runs (105 atoms): 16 to 1,415 s each on 16 vCPUs (AMD EPYC).", "a batch of r²SCAN single points in our DFT code, 6 runs (105 atoms): 10 to 14 s each on 16 vCPUs (AMD EPYC).", "a batch of HSE06 relaxations in our DFT code, 40 runs (105 atoms): 92 to 2,720 s each on 16 vCPUs (AMD EPYC, Intel Xeon).", "a batch of HSE06 single points in our DFT code, 7 runs (105 atoms): 35 to 105 s each on 16 vCPUs (AMD EPYC)."]}